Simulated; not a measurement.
{"reaction": "[Cu(H₂O)₄]⁺ + C₇H₅N₂⁻ ⇌ [Cu(C₇H₆N₂)(OH)] + 3 H₂O", "what": "Binding of C₇H₅N₂⁻, to give Cu(I) with 1 × benzimidazole, at a net charge of 0", "ligand": {"name": "benzimidazole", "as_a_neutral_molecule": "C₇H₆N₂", "SMILES_without_its_movable_protons,_and_with_its_donors_numbered": "c12ccccc1[n-:1]c[n:2]2"}, "about": "An equilibrium in water at 25 °C and infinite dilution, of the sort that decides what wet etches, cleans and polishes dissolve and keep in solution. A complex here has one central atom, and is given in its lowest form found, with whatever number of bound waters that has. Ions and ligands are crossed to fill series, so many of these species would really precipitate, polymerise or react further, or form too slowly to be seen, and none of that is considered.", "series": ["Binding of C₇H₅N₂⁻, to give M(I) with 1 × benzimidazole, at a net charge of 0", "Binding of L, with a charge of −1, to give Cu(I) with 1 × L, at a net charge of 0", "Binding of C₇H₅N₂⁻, to give Cu(I) with n × benzimidazole, at a net charge of +1 − n"], "method": {"solvent": "There are two models of the water, both inside a continuum. The fuller one gives each solute 12 explicit outer waters, beyond any that are bound to its centre. The other has no outer waters. The continuum has no hydrogen bonds, and hydrates small or highly charged ions too weakly, so without outer waters a reaction that neutralises charge is often too favourable by many powers of ten.", "structures": "The learned potential OrbMol-v2, with a cheap continuum and corrections from DFT, searched the number of bound waters, the donors, the protons' places, the shape and the conformation. The lowest forms were then relaxed in B3LYP-D4 by PySCF, in C-PCM water with SMD's radii, with def2-SVP on H to F, def2-TZVP on heavier atoms (less the main groups' f functions), and diffuse functions on N, chalcogens and halogens. They were ranked by their free energy in ωB97M-V, the main method, less 8 kJ/mol for each bound water, which is our estimate of its gain from outer waters. The lowest was given outer waters, as were any close second and any likely form with one or two more bound waters, which may last only among outer ones. The lowest of those was then taken, by that method and the potential's vibrations, or by DFT's own where those were in doubt. It's used in every method. The model with no outer waters uses the form from which that cluster was begun, which needn't be its own lowest. Except under its clusters, a species is described below as it is with no outer waters.", "outer_waters": "The learned potential searched about 250 arrangements of the outer waters on that form, and B3LYP-D4 relaxed the whole of the likeliest cluster in which the solute keeps its protons and ligands. Its vibrations are from one-sided differences of DFT's forces, less the potential's estimate of their anharmonic error. A solute X has the chemical potential of X(H₂O)₁₂, less that of (H₂O)₁₂ at a twelfth of the liquid's concentration. One minimum so stands for the liquid's many arrangements. Bound waters may come off as it relaxes, which leaves more than 12 outer ones, and those further ones are subtracted at water's own chemical potential. The solute's conformation isn't searched again among the waters, so it may keep an inner hydrogen bond that they would really open. A free ligand, or an ion with only water's ligands, usually has the mean of two or three independent searches. Any CCSD(T) value with outer waters is ωB97M-V's, plus what CCSD(T) changes in the reaction without them, in which each proton is for this counted as H₃O⁺ less H₂O. There is none if a species has another form among the waters.", "free_energies": "All methods share the terms for nuclear motion: a rigid rotor with B3LYP-D4's unscaled harmonic vibrations, from differences of its forces, with Grimme's free-rotor entropy for modes under about 100 cm⁻¹. Small imaginary wavenumbers, which waters' nearly free turns often give, count as real. The terms include the spin's multiplicity and the symmetry number, which for a complex and its clusters is that of its donors on the nearest ideal polyhedron, halved if it's chiral and its ligand isn't. A linear complex has the whole molecule's, if that is larger. Other forms, conformers and orbital degeneracy aren't counted. Solutes are at 1 mol/L, and water is the pure liquid.", "energies": "Final energies are single points by PySCF, in the def2-TZVPD basis with density fitting, in SMD's continuum of water at 25 °C, with SMD18's radii for Br and I and at least 2 Å for each metal. Elements past Kr have def2's scalar-relativistic core potentials, and there is no other relativity, no spin–orbit coupling and no counterpoise correction. The second continuum is C-PCM, with 1.2 times the van der Waals radii (1.32 Å for H, and at least 2.4 Å for metals) and no surface tensions. The values in a vacuum are on the same structures. There most ions with two or more negative charges don't bind their last electrons, which only the basis holds in. CCSD(T) is a composite estimate of its basis limit in a vacuum, with ωB97M-V's solvation energy added: Hartree–Fock in quadruple zeta, MP2's correlation extrapolated from triple and quadruple zeta (both by PySCF), and Psi4's DLPNO-CCSD(T) less its local MP2 in triple zeta, with its normal cut-offs, but for a tight one on pairs and looser ones on triples. The bases are jun-cc-pV(n+d)Z for H, B to F and Al to Cl, cc-pwCVnZ for the d block, and aug-cc-pwCVnZ less its highest diffuse shell for the heavier p block, with core potentials from Cu on. The d block's outer cores and the heavier p block's d shells are correlated, and other cores are frozen. On 14 small reactions of ours, the local approximation was 0.014 eV (0.6% of their mean size) from canonical CCSD(T) on average, and at most 0.04 eV (3%), and bound every complex a little too weakly.", "water": "With outer waters, a water molecule's chemical potential is the step from (H₂O)₁₂ to (H₂O)₁₃, by the means of about 16 searches of each. Without them, it's that of one molecule in the continuum, at 55.34 mol/L.", "properties": "Charges, spins and Wiberg's bond orders are of ωB97M-V's orbitals in SMD, in intrinsic atomic orbitals that are built on the free atoms' Hartree–Fock orbitals. The frontier levels are that calculation's too, where the lowest empty one is often a diffuse state, and the dipole is about the centre of mass.", "tests": "Of 464 species that were searched again with twice the starts, 13 came out over 14 kJ/mol lower with outer waters, which is 2.5 powers of ten in a constant, and 13 as much higher. The largest fall was 25 kJ/mol. Of 925 searches of outer waters on ions that had several, 1 ended over 25 kJ/mol above their middle one, or the lower of two. Such a stray is left out, but wouldn't be noticed in a complex with a ligand, which nearly always has only one. In 189 reactions with no outer waters, ωB97M-V/def2-QZVPPD was 2.9 kJ/mol from the main method on average (4.2% of their free energies' mean size). In 189 reactions with no outer waters, ωB97M-V by Psi4 was 0.9 kJ/mol from the main method on average (1.3% of their free energies' mean size).", "runs": "The runs below include those on rival forms, whose warnings needn't apply to the forms that are used."}, "results": [{"model": "with 12 outer waters", "equation": "[Cu(H₂O)₄]⁺ + C₇H₅N₂⁻ ⇌ [Cu(C₇H₆N₂)(OH)] + 3 H₂O", "known_error": "Against 553 binding constants that were measured, or follow from measured constants, ωB97M-V's values with 12 outer waters were 2.5 powers of ten off on average (50% of their mean size), with a mean error of +1.8. The other methods' average misses were: PBE0-D3(BJ) 3.3, r²SCAN-D4 2.9, CCSD(T) 2.5 (on 131). Between like-charged cases that differ only in the ion or the ligand, the 2741 changes were off by 67% of their measured mean size, and 92% of the 1754 of a power of ten or more had the right sign. Within one oxidation state, the 2708 changes were off by 67% of their measured mean size, and 92% of the 1736 of a power of ten or more had the right sign. The check of ωB97M-V, whose marks were 2 powers of ten, 50% and 85%, was missed. For the 270 with a ligand that we class, like this one, as binding by one donor, the mean error was +0.3, with a standard deviation of 1.9. For the 47 with this case's charges, the mean error was +0.0, with a standard deviation of 2.1. For the 5 with this ion, the mean error was −1.1, with a standard deviation of 1.3. Too few have this ligand to give an error for those.", "scatter": "Independent searches of one solute's outer waters scatter by about 6 kJ/mol, which here is a standard deviation of about 1.4 in the value.", "log₁₀ K of binding": {"ωB97M-V": 8.4, "PBE0-D3(BJ)": 9.6, "r²SCAN-D4": 10.6, "CCSD(T)": 13.0}, "agreement": "The 4 methods agree in sign, and span 4.6, or 55% of ωB97M-V's value. They share the structures and the model of the water, whose errors aren't in that spread."}, {"model": "with no outer waters", "equation": "[Cu(H₂O)₄]⁺ + C₇H₅N₂⁻ ⇌ [Cu(C₇H₆N₂)(OH)] + 3 H₂O", "known_error": "Against 553 binding constants that were measured, or follow from measured constants, ωB97M-V's values with no outer waters were 9.3 powers of ten off on average (185% of their mean size), with a mean error of +9.3. The other methods' average misses were: PBE0-D3(BJ) 10.0, r²SCAN-D4 10.1, LC-ωPBE-D3(BJ) 10.4, CCSD(T) 9.1 (on 188). Between like-charged cases that differ only in the ion or the ligand, the 2741 changes were off by 121% of their measured mean size, and 93% of the 1754 of a power of ten or more had the right sign. Within one oxidation state, the 2708 changes were off by 120% of their measured mean size, and 93% of the 1736 of a power of ten or more had the right sign. The check of ωB97M-V, whose marks were 2 powers of ten, 50% and 85%, was missed. For the 270 with a ligand that we class, like this one, as binding by one donor, the mean error was +6.9, with a standard deviation of 5.1. For the 47 with this case's charges, the mean error was +7.4, with a standard deviation of 4.2. For the 5 with this ion, the mean error was +1.9, with a standard deviation of 2.8. Too few have this ligand to give an error for those.", "log₁₀ K of binding": {"ωB97M-V": 16.1, "PBE0-D3(BJ)": 18.0, "r²SCAN-D4": 19.1, "LC-ωPBE-D3(BJ)": 20.4, "CCSD(T)": 20.7}, "agreement": "The 5 methods agree in sign, and span 4.6, or 29% of ωB97M-V's value. They share the structures and the model of the water, whose errors aren't in that spread.", "in_another_continuum": {"ωB97M-V in C-PCM": 16.2}}], "free_energy's_parts_kJ_per_mol": {"ωB97M-V energy in a vacuum": -402.7, "ωB97M-V SMD solvation": 334.4, "B3LYP-D4 nuclear motion, with spin and symmetry": -23.5, "total with no outer waters": -91.8, "ωB97M-V change to the model with outer waters": 43.9, "total with 12 outer waters": -47.9}, "species": [{"species": "[Cu(H₂O)₄]⁺", "spin": "singlet", "coordination_number": 4, "shape": "tetrahedral", "bonds_to_the_centre": [{"donor": "H₂O", "B3LYP-D4_lengths_Å": [2.13, 2.135, 2.158, 2.171], "ωB97M-V_bond_orders": [0.12, 0.11, 0.1, 0.1]}], "ωB97M-V_charges_e": {"Cu": 0.76, "H₂O, on average": 0.06}, "most_positive_proton": {"on": "O", "ωB97M-V_charge_e": 0.43, "B3LYP-D4_bond_length_Å": 0.97}, "ωB97M-V_levels_eV": {"highest filled": -8.526, "lowest empty": 0.333}, "ωB97M-V_dipole_D": 4.19, "ωB97M-V_SMD_solvation_energy_kJ_per_mol": -285.2, "CCSD_T1_diagnostic": 0.0129, "B3LYP-D4_zero_point_energy_kJ_per_mol": 247.7, "B3LYP-D4_symmetric_stretch_of_the_bonds_to_the_centre_cm⁻¹": 277, "symmetry_number": 12, "searched": {"relaxations by the learned potential": 264, "constitutions ranked by DFT": 9, "forms that DFT began to relax": 6}, "other_forms": [{"form": "[Cu(H₂O)₃]⁺", "spin": "singlet", "shape": "T-shaped", "donors": {"H₂O": 3}, "free_energy_above_it_with_no_outer_waters_kJ_per_mol": {"ωB97M-V": -3.2, "PBE0-D3(BJ)": -3.8, "r²SCAN-D4": -4.4, "LC-ωPBE-D3(BJ)": -6.5}}, {"form": "[Cu(H₂O)₂]⁺", "spin": "singlet", "shape": "linear", "donors": {"H₂O": 2}, "free_energy_above_it_with_no_outer_waters_kJ_per_mol": {"ωB97M-V": -0.9, "PBE0-D3(BJ)": -2.3, "r²SCAN-D4": 0.8, "LC-ωPBE-D3(BJ)": -6.2}}], "forms_compared_with_outer_waters": {"about": "Each is from its own search, and as DFT left it. Their free energies are by ωB97M-V and the learned potential's vibrations, and are unsure by about 10 kJ/mol. ", "forms": [{"form": "[Cu(H₂O)₄]⁺", "spin": "singlet", "shape": "tetrahedral", "donors": {"H₂O": 4}, "free_energy_kJ_per_mol": 0}, {"form": "[Cu(H₂O)₃]⁺", "spin": "singlet", "shape": "trigonal planar", "donors": {"H₂O": 3}, "free_energy_kJ_per_mol": 6}]}, "its_clusters_with_outer_waters": [{"hydrogen_bonds_given_to_the_outer_waters": 8, "hydrogen_bonds_taken_from_them": 4, "ωB97M-V_charge_on_them_e": 0.31, "B3LYP-D4_bonds_to_the_centre_Å": {"H₂O": [2.062, 2.175, 2.176, 2.201]}, "ωB97M-V_chemical_potential_less_that_with_no_outer_waters_kJ_per_mol": -1.8}, {"hydrogen_bonds_given_to_the_outer_waters": 8, "hydrogen_bonds_taken_from_them": 4, "ωB97M-V_charge_on_them_e": 0.32, "B3LYP-D4_bonds_to_the_centre_Å": {"H₂O": [2.064, 2.183, 2.183, 2.208]}, "ωB97M-V_chemical_potential_less_that_with_no_outer_waters_kJ_per_mol": -3.8}]}, {"species": "C₇H₅N₂⁻", "spin": "singlet", "ωB97M-V_most_negative_donor's_charge_e": -0.59, "ωB97M-V_levels_eV": {"highest filled": -7.773, "lowest empty": 1.339}, "ωB97M-V_dipole_D": 5.14, "ωB97M-V_SMD_solvation_energy_kJ_per_mol": -243.6, "CCSD_T1_diagnostic": 0.0125, "B3LYP-D4_zero_point_energy_kJ_per_mol": 276.9, "symmetry_number": 2, "searched": {"relaxations by the learned potential": 132, "constitutions ranked by DFT": 1, "forms that DFT began to relax": 1}, "its_clusters_with_outer_waters": [{"hydrogen_bonds_given_to_the_outer_waters": 0, "hydrogen_bonds_taken_from_them": 4, "ωB97M-V_charge_on_them_e": -0.35, "ωB97M-V_chemical_potential_less_that_with_no_outer_waters_kJ_per_mol": 1.7}, {"hydrogen_bonds_given_to_the_outer_waters": 0, "hydrogen_bonds_taken_from_them": 4, "ωB97M-V_charge_on_them_e": -0.36, "ωB97M-V_chemical_potential_less_that_with_no_outer_waters_kJ_per_mol": -5.1}, {"hydrogen_bonds_given_to_the_outer_waters": 0, "hydrogen_bonds_taken_from_them": 4, "ωB97M-V_charge_on_them_e": -0.35, "ωB97M-V_chemical_potential_less_that_with_no_outer_waters_kJ_per_mol": -8.3}]}, {"species": "[Cu(C₇H₆N₂)(OH)]", "spin": "singlet", "coordination_number": 2, "shape": "linear", "opposite_each_other": ["OH and ring N of C₇H₆N₂"], "bonds_to_the_centre": [{"donor": "ring N of C₇H₆N₂", "B3LYP-D4_lengths_Å": [1.887], "ωB97M-V_bond_orders": [0.28]}, {"donor": "OH", "B3LYP-D4_lengths_Å": [1.844], "ωB97M-V_bond_orders": [0.3]}], "ωB97M-V_charges_e": {"Cu": 0.67, "C₇H₆N₂": 0.15, "OH": -0.82}, "the_ligands'_movable_protons_are_on": {"ring N": 1}, "most_positive_proton": {"on": "N", "ωB97M-V_charge_e": 0.376, "B3LYP-D4_bond_length_Å": 1.018}, "ωB97M-V_levels_eV": {"highest filled": -8.828, "lowest empty": 0.86}, "ωB97M-V_dipole_D": 13.58, "ωB97M-V_SMD_solvation_energy_kJ_per_mol": -102.0, "CCSD_T1_diagnostic": 0.017, "B3LYP-D4_zero_point_energy_kJ_per_mol": 348.2, "symmetry_number": 1, "searched": {"relaxations by the learned potential": 176, "constitutions ranked by DFT": 11, "forms that DFT began to relax": 9}, "B3LYP-D4_harmonic_wavenumbers_cm⁻¹": "52 61 70 154 169 226 259 289 439 447 544 557 582 595 650 654 677 769 794 797 888 897 902 978 1001 1020 1026 1117 1140 1148 1215 1266 1301 1334 1409 1440 1488 1528 1543 1647 1680 3186 3196 3205 3212 3277 3597 3799", "B3LYP-D4_atoms_Å": "Cu 0.000 0.000 0.000; C -1.790 2.898 2.312; C -1.959 4.246 2.644; C -1.218 5.168 1.907; C -0.341 4.759 0.876; C -0.177 3.415 0.550; C -0.917 2.480 1.284; N -0.971 1.088 1.198; C -1.832 0.692 2.127; N -2.345 1.734 2.815; H -2.637 4.556 3.440; H -1.318 6.233 2.129; H 0.220 5.517 0.324; H 0.500 3.094 -0.245; H -2.109 -0.341 2.331; O 0.904 -1.031 -1.233; H -3.023 1.661 3.571; H 1.658 -1.470 -0.813", "its_clusters_with_outer_waters": [{"hydrogen_bonds_given_to_the_outer_waters": 2, "hydrogen_bonds_taken_from_them": 2, "ωB97M-V_charge_on_them_e": -0.11, "B3LYP-D4_bonds_to_the_centre_Å": {"ring N of C₇H₆N₂": [1.88], "OH": [1.848]}, "ωB97M-V_chemical_potential_less_that_with_no_outer_waters_kJ_per_mol": 10.1}], "the_first_cluster's_B3LYP-D4_atoms_Å": "Cu 0.000 0.000 0.000; C -2.906 2.876 0.577; C -3.321 4.210 0.652; C -2.333 5.183 0.519; C -0.976 4.839 0.320; C -0.565 3.511 0.246; C -1.550 2.524 0.377; N -1.460 1.134 0.345; C -2.699 0.682 0.517; N -3.592 1.678 0.660; H -4.370 4.471 0.805; H -2.612 6.238 0.571; H -0.235 5.637 0.221; H 0.482 3.239 0.091; H -2.978 -0.369 0.540; O 1.270 -1.265 -0.451; H -4.607 1.503 0.767; H 1.808 -1.595 0.295; O 4.841 -1.491 -3.817; H 4.914 -0.525 -3.848; H 3.970 -1.673 -3.387; O 2.608 -5.798 -1.100; H 1.997 -5.454 -1.788; H 3.309 -5.107 -1.042; O 1.152 -4.987 1.052; H 0.882 -5.706 1.643; H 1.683 -5.408 0.324; O -0.400 -3.382 -0.598; H 0.021 -3.998 0.046; H 0.187 -2.570 -0.558; O -2.863 -2.875 0.501; H -1.974 -3.015 0.083; H -2.675 -2.608 1.413; O 4.250 -3.564 -0.911; H 3.670 -3.054 -1.528; H 5.161 -3.391 -1.241; O 0.828 -4.435 -2.801; H 0.238 -4.743 -3.505; H 0.243 -4.090 -2.078; O 6.613 -2.834 -2.197; H 6.058 -2.276 -2.798; H 7.156 -2.205 -1.699; O -5.104 -1.690 -0.577; H -5.731 -2.415 -0.717; H -4.294 -2.118 -0.208; O 2.511 -2.185 -2.562; H 1.945 -2.936 -2.842; H 2.020 -1.763 -1.788; O -6.156 0.516 0.700; H -5.811 -0.319 0.296; H -6.495 0.254 1.570; O 2.915 -2.788 1.426; H 2.285 -3.539 1.456; H 3.505 -3.020 0.674"}], "run_times": ["a search by a learned potential (OrbMol-v2, with a cheap continuum), with single points by B3LYP-D4 in C-PCM water in PySCF, 3 runs (3 to 16 atoms): 18 to 95 s each on 8 vCPUs (AMD EPYC).", "relaxation of the likeliest forms by B3LYP-D4 in C-PCM water, in PySCF, 3 runs (3 to 14 atoms): 17 to 305 s each on 4 vCPUs (AMD EPYC).", "a search by a learned potential (OrbMol-v2, with a cheap continuum), with single points and forces by B3LYP-D4 in C-PCM water in PySCF, 2 runs (13 to 24 atoms): 83 to 517 s each on 8 vCPUs (AMD EPYC, Intel Xeon).", "vibrations by B3LYP-D4 in C-PCM water, in PySCF, 5 runs (3 to 14 atoms): 5 to 359 s each on 4 vCPUs (AMD EPYC).", "def2-TZVPD single points in PySCF, in four functionals in SMD water, and in ωB97M-V also in C-PCM and a vacuum, 6 runs (3 to 18 atoms): 11 to 972 s each on 4 vCPUs (AMD EPYC, Intel Xeon).", "a search of outer waters by a learned potential (OrbMol-v2, with a cheap continuum), 8 runs (46 to 54 atoms): 613 to 1,306 s each on 32 vCPUs (AMD EPYC, Intel Xeon).", "relaxation with outer waters by B3LYP-D4 in C-PCM water, in PySCF, 8 runs (46 to 54 atoms): 387 to 1,031 s each on 16 vCPUs (AMD EPYC, Intel Xeon).", "def2-TZVPD single points in PySCF, in three functionals in SMD water, 7 runs (46 to 50 atoms): 637 to 1,025 s each on 16 vCPUs (AMD EPYC).", "vibrations with outer waters by B3LYP-D4 in C-PCM water, in PySCF, 12 runs (49 to 54 atoms): 991 to 2,320 s each on 32 vCPUs (AMD EPYC, Intel Xeon).", "relaxation of the likeliest forms by B3LYP-D4 in C-PCM water, in PySCF (24 atoms): 716 s on 8 vCPUs (AMD EPYC).", "vibrations by B3LYP-D4 in C-PCM water, in PySCF (18 atoms): 255 s on 16 vCPUs (AMD EPYC).", "a search for forms with more bound waters by a learned potential (OrbMol-v2, with a cheap continuum), with single points by B3LYP-D4 in C-PCM water in PySCF (24 atoms): 166 s on 8 vCPUs (AMD EPYC).", "def2-TZVPD single points in PySCF, in three functionals in SMD water (54 atoms): 1,329 s on 32 vCPUs (AMD EPYC)."]}